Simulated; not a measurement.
{"formula": "SrAuGa2Al", "space_group": "Imm2", "property": "electric field gradients and quadrupole couplings", "method": {"name": "r²SCAN", "program": "dft", "known_error": "These runs use's own PAW data, which differ from the ground state's."}, "notes": ["The gradients are for atoms at rest. Vzz is the tensor's principal value of largest size. A coupling is the size of eQVzz/h, for the isotope's tabulated quadrupole moment Q (Stone, IAEA, INDC(NDS)-0833, 2021). A site's number counts its element's sites in the structure's order.", "Spin–orbit coupling is left out, which can move the gradients at and beside Au. In our tests it moved some heavy elements' by next to nothing, and Bi's in Bi₂Se₃ by over half."], "caution": "Some of these results are doubtful; see the notes after them.", "values": {"sites": {"Sr": {"Vzz_1e21_V_per_m2": 3.9, "asymmetry": 0.05, "isotope": "87Sr", "quadrupole_coupling_size_MHz": 28.8, "highest_NQR_line_MHz": 4.8}, "Au": {"Vzz_1e21_V_per_m2": -9.5, "asymmetry": 0.08, "Vzz_axis": "along c (towards a neighbouring Ga)", "isotope": "197Au", "quadrupole_coupling_size_MHz": 126, "highest_NQR_line_MHz": 62.9}, "Ga1": {"Vzz_1e21_V_per_m2": 1.68, "asymmetry": 0.16, "isotope": "69Ga", "quadrupole_coupling_size_MHz": 6.96, "highest_NQR_line_MHz": 3.49}, "Ga2": {"Vzz_1e21_V_per_m2": -3.79, "asymmetry": 0.06, "isotope": "69Ga", "quadrupole_coupling_size_MHz": 15.7, "highest_NQR_line_MHz": 7.84}, "Al": {"Vzz_1e21_V_per_m2": -1.86, "asymmetry": 0.49, "isotope": "27Al", "quadrupole_coupling_size_MHz": 6.58, "highest_NQR_line_MHz": 1.89}}}, "structure": {"cell": {"a": 4.279, "b": 4.341, "c": 11.285}, "sites": [["Sr", "2a", 0, 0, 0], ["Au", "2a", 0, 0, 0.3784], ["Ga", "2a", 0, 0, 0.6099], ["Ga", "2b", 0, 0.5, 0.2459], ["Al", "2b", 0, 0.5, 0.7489]], "relaxed_in": "r²SCAN", "starting_structure": "a calculated one from the Alexandria database"}, "ground_state": {"method": "r²SCAN", "program": "dft", "energy_above_hull_meV_per_atom": 0, "magnetic_order": "none"}, "notes_on_the_results": {"notes": ["By Löwdin's projections in the DFT code, Au's d orbitals hold 9.56 electrons, and dxy + dx²−y² − (dxz + dyz)/2 − dz² is 0.00, with z along the axis of Vzz. These counts move charge from anions to cations, so they compare only between sites with like neighbours, and to about 0.03 electron. A positive imbalance makes Vzz more positive, but uneven p orbitals, which aren't counted, often outweigh it.", "The gradient at Au is less sure than the known error says. Those of linear gold(I) were 11 to 38% too small, and those of square-planar gold(III) up to 1.9 mm/s off, most of all where the measured one is near zero.", "At Sr, Ga1, Ga2 and Al, a coarser mesh of k-points may change the gradient by up to a quarter, or by 0.04 × 10²¹ V/m² where it is small."]}, "run_times": {"this_property": ["r²SCAN single point with electric field gradients (5 atoms, 3,840 k-points): 1.7 min on 4 vCPUs (Intel Xeon).", "r²SCAN single point with electric field gradients on a coarser k-mesh as a check (5 atoms, 1,920 k-points): 64 s on 4 vCPUs (Intel Xeon).", "r²SCAN single point (5 atoms, 864 k-points): 29 s on 4 vCPUs (AMD EPYC).", "Together these used 13 vCPU-minutes."]}}